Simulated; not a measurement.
{"formula": "K3Ac3NpS8", "space_group": "R-3m", "property": "magnetic ordering temperature, exchange couplings and magnons", "method": {"name": "r²SCAN linear response, with a classical Monte Carlo", "program": "The DFT code and UppASD 6.0.2", "known_error": "Our tests had too few crystals with such spins to give its error."}, "notes": ["These values belong to the calculated collinear order, which may well not be the real one, and another order would have others.", "The spins are turned slightly, with all the electrons free to relax, and the energy is mapped on E = −Σ J e·e over pairs of unit vectors, so a positive J favours parallel spins.", "The response is on a k-mesh of 24 points, with 312 empty bands and a smearing of 0.05 eV.", "The Curie–Weiss temperature is much rougher than an ordering temperature, and can have the wrong sign where couplings compete.", "With the same couplings, quantum spins S would have mean-field and Curie–Weiss temperatures (S + 1)/S times as large as these classical ones.", "The remaining notes are on the crystal's structure and ground state.", "A partly filled 5f shell has several states in r²SCAN, and a calculation can end in one that is up to 0.1 eV per atom above the lowest, with another gap and another ranking of the magnetic orders.", "The ground state's moments on neptunium are the spins alone, without the orbital moments that spin–orbit coupling brings. The real moments on neptunium, and their order, may be quite different, or they may vanish.", "r²SCAN puts the filled 5f levels of neptunium too high and the empty ones too low, so the real gap may be much wider than r²SCAN's.", "With spin–orbit coupling a gap in r²SCAN+rVV10 is usually too narrow, so it needn't be nearer the real one than the gap without.", "r²SCAN+rVV10 can choose the wrong magnetic order, or give one to a crystal that really has none."], "caution": "Some of these results are doubtful; see the notes after them.", "values": {"neel_temperature_K": null}, "structure": {"cell": {"a": 8.678, "c": 21.898}, "sites": [["K", "9d", 0.5, 0, 0.5], ["Ac", "9e", 0.5, 0, 0], ["Np", "3a", 0, 0, 0], ["S", "6c", 0, 0, 0.2602], ["S", "18h", 0.153, 0.847, 0.0674]], "relaxed_in": "r²SCAN+rVV10", "starting_structure": "a calculated one from the Alexandria database"}, "ground_state": {"method": "r²SCAN+rVV10", "program": "dft", "energy_above_hull_meV_per_atom": 51, "magnetic_order": "antiferromagnetic", "kind_of_order_is_decided_in_this_method": false}, "notes_on_the_results": {"notes": ["Because of the f moments of Np, none of the figures below is given as a value.", "In this calculation it is an insulator. Its spins are Np 3.00 μB, with what they induce around them. Spin–orbit coupling is left out, and the functional describes the f moments of Np badly, so what follows may be far from the truth.", "The chief couplings in meV, each with the first atom's number of such neighbours and how their spins lie: Np–Np −0.12 (6 at 8.68 Å, 67% opposed).", "All of one atom's couplings add up to: Np +0.19 meV. In such a sum each counts as positive where it favours this order. The model fades them out between 7 and 14 Å, and each sum is of the faded ones, though the chief couplings are given whole. Pairs that the crystal's symmetry relates have different couplings in this order, which no Heisenberg model on a rigid lattice would give. The couplings are therefore averaged, and then add up to: Np +0.19 meV. In the model, parallel spins lie 0.41 meV per spin above this order, with the structure held.", "Cooled in UppASD, the model ends in a spiral or canted state, 0.06 meV per spin below this order. That gain is 37.5% of the cooled state's energy. In that state the Np–Np pairs at 8.68 Å that are parallel in this order have a mean cosine of −0.50, and the Np–Np pairs at 8.68 Å that are opposed in this order have a mean cosine of −0.50. That is for the averaged couplings. With those that were calculated, a small turn lowers this order's energy markedly, so a canted state or another order may lie lower.", "In a classical Monte Carlo (UppASD) the cooled state orders at 0.37 K, against 1.2 K in mean field. That state isn't the collinear order that was calculated. Couplings from small turns may not hold so far from the calculated order, so they suggest only that turning some spins would lower it. In one direction its order has next to no stiffness, since its layers or chains are hardly coupled or since couplings cancel, and a lone layer or chain of such spins never quite orders. So the Monte Carlo's figure is only an estimate: the temperature at which the order spreads across the finite sample that was simulated, or across one of its layers. Whether and where the real crystal orders would depend on its anisotropy and on quantum fluctuations, which are left out. The Curie–Weiss temperature is −2.5 K for these classical spins.", "In our tests this response put near neighbours' couplings up to about 4 meV too far in favour of the order that it started from. With couplings as weak as these, that can decide whether the order is stable, and raise its temperature and its magnons' energies and speeds.", "The remaining notes are on the crystal's structure and ground state.", "The magnetic order is undecided, since the states that were compared may fill their orbitals differently.", "The ground state's band edges weren't searched for again with spin–orbit coupling, so its gap with that may be too wide."]}, "run_times": {"this_property": ["r²SCAN single point (30 atoms, 18 k-points, spin-polarised, light settings): 40 s on 16 vCPUs (Intel Xeon).", "r²SCAN single point with exchange couplings (30 atoms, 24 k-points, spin-polarised): 3.9 min on 32 vCPUs (AMD EPYC).", "UppASD, classical Heisenberg Monte Carlo temperature scan with the model's ground state (2 spins and 18 couplings per cell, supercells of some thousands of spins): 24 s on 16 vCPUs (Intel Xeon).", "Together these used 2.4 vCPU-hours."]}}